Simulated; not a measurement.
{"formula": "Ti2Zn3", "space_group": "I4/mmm", "property": "magnetic ordering temperature, exchange couplings and magnons", "method": {"name": "r²SCAN linear response, with a classical Monte Carlo", "program": "The DFT code and UppASD 6.0.2"}, "notes": ["The spins are turned slightly, with all the electrons free to relax, and the energy is mapped on E = −Σ J e·e over pairs of unit vectors, so a positive J favours parallel spins.", "The model leaves out anisotropy, which can hold a collinear order against a small gain.", "The Curie–Weiss temperature is much rougher than an ordering temperature, and can have the wrong sign where couplings compete.", "A coupling's neighbours are the number of such pairs that an atom of its first site has, on average.", "The remaining notes are on the crystal's structure and ground state.", "r²SCAN can give a metal moments that are too large, or that the real one lacks, and can choose the wrong order."], "caution": "Some of these results are doubtful; see the notes after them.", "values": {"neel_temperature_K": null, "mean_field_temperature_K": null, "curie_weiss_temperature_K": 260, "model_keeps_the_order": false, "magnon_bandwidth_meV": null, "mean_spins_with_what_they_induce_μB": {"Ti": 0.92}, "chief_couplings": [{"pair": "Ti–Ti", "distance_Å": 2.82, "neighbours": 4, "spins": "parallel", "J_meV": 23.7}, {"pair": "Ti–Ti", "distance_Å": 3.86, "neighbours": 1, "spins": "parallel", "J_meV": 2.2}, {"pair": "Ti–Ti", "distance_Å": 3.99, "neighbours": 4, "spins": "parallel", "J_meV": -4.5}, {"pair": "Ti–Ti", "distance_Å": 4.78, "neighbours": 4, "spins": "parallel", "J_meV": -2.6}, {"pair": "Ti–Ti", "distance_Å": 5.64, "neighbours": 4, "spins": "parallel", "J_meV": 1.7}, {"pair": "Ti–Ti", "distance_Å": 6.31, "neighbours": 8, "spins": "parallel", "J_meV": -0.9}, {"pair": "Ti–Ti", "distance_Å": 8.18, "neighbours": 4, "spins": "opposed", "J_meV": -1.0}]}, "structure": {"cell": {"a": 2.821, "c": 18.893}, "sites": [["Ti", "4e", 0, 0, 0.3977], ["Zn", "2a", 0, 0, 0], ["Zn", "4e", 0, 0, 0.2045]], "relaxed_in": "r²SCAN", "starting_structure": "a calculated one from the Alexandria database"}, "ground_state": {"method": "r²SCAN", "program": "dft", "energy_above_hull_meV_per_atom": 34, "magnetic_order": "antiferromagnetic"}, "notes_on_the_results": {"notes": ["In this calculation it is a metal.", "All of one atom's couplings add up to: Ti +75.5 meV. In such a sum each counts as positive where it favours this order. The model fades them out between 12 and 24 Å, and each sum is of the faded ones, though the chief couplings are given whole. In the model, parallel spins lie 4.1 meV per spin above this order, with the structure held.", "Cooled in UppASD, the model ends in another collinear order, 2.4 meV per spin below this order. That gain is 5.9% of the cooled state's energy. In that state the Ti–Ti pairs at 4.78 Å that are parallel in this order have a mean cosine of −1.00, and the Ti–Ti pairs at 7.40 Å that are parallel in this order have a mean cosine of −1.00.", "In a classical Monte Carlo (UppASD) the cooled state orders at 160 K, against 310 K in mean field. Since that state isn't the collinear order that was calculated, neither of its temperatures is given as a value. Couplings from small turns may not hold so far from the calculated order, so they suggest only that turning some spins would lower it. Moments this small change their size as they turn, which the model leaves out, so the temperatures may be wrong by a factor of two or more.", "The response is on a k-mesh of 648 points, with a smearing of 0.1 eV.", "A metal's distant couplings converge slowly. In our test on 142 metals of up to 16 atoms, by the force theorem, a k-mesh 1.5 times as fine, with the couplings faded out by 36 Å, changed the mean-field temperature by a median 1%. It changed those stiffnesses and magnon speeds that we would give as values by a median 3%, and one in ten by over 14%, and it reversed the order's stability against small turns in 9 of the metals."]}, "run_times": {"this_property": ["r²SCAN single point (10 atoms, 98 k-points, spin-polarised, light settings): 17 s on 4 vCPUs (Intel Xeon).", "r²SCAN single point with exchange couplings (10 atoms, 648 k-points, spin-polarised): 20 min on 8 vCPUs (Intel Xeon).", "UppASD, classical Heisenberg Monte Carlo temperature scan with the model's ground state (4 spins and 3,058 couplings per cell, supercells of some thousands of spins): 14 min on 4 vCPUs (AMD EPYC).", "Together these used 3.6 vCPU-hours."]}}